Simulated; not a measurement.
{"material": "amorphous SiO₂/largely crystalline HfO₂ with an oxide layer of Ta", "family": "dipole layers between amorphous silica and largely crystalline hafnia", "design": {"dopant": "Ta", "codopant": null, "share": 50}, "added_cations_1e14_per_cm2": {"Ta": 7.26}, "method": "Learned potentials made this structure. NEP89 quenched the two films, and PET-MAD relaxed them, and then, with every mass set to 25 u, melted the middle of the stack at 5000 K, held it at 3200 K for 4.5 ps, cooled it to 1400 K in 9 ps and then to 100 K, and relaxed it. r²SCAN at 500 eV (PAW, Γ point, dipole correction) then relaxed it for up to 12 steps, towards 0.12 eV/Å. Atoms tagged 0 stayed where the potentials put them, and those tagged 2 moved as one body. The undoped stacks' and crystalline oxides' values were calculated beforehand in the DFT code, with the same PAW files. A threshold shift is the vacuum step of a blank, which is the same stack with a layer of HfO₂, less this stack's.", "check_against_measurements": "This method missed its check: for six elements, differences between mean shifts were 0.32 V off, where 0.25 was allowed and predicting no change gives 0.44. That supports a large change's direction, and not its size. The other quantities are unchecked.", "limits": "There is no silicon channel, gate metal or fixed charge, and the layer was put at the interface by hand. The potentials have no explicit long-range electrostatics. PET-MAD's energies favour large dipoles more than r²SCAN's do, so it probably exaggerates differences between layers. The slab's free faces can set its gap. The melt's height is fixed by an assumed volume for each oxide, which the added thickness mostly repeats.", "note": "This is one small glass. Its step scatters from glass to glass by 0.6 to 1.2 V, depending on the layer, so only the mean of many is a prediction. A state's shares are as the DFT code divides it among the atoms, and another division would give other shares.", "zero_of_the_shifts": "The blank only adds HfO₂ to HfO₂, which should shift nothing, yet its vacuum step lies 0.26 ± 0.05 V from that of the stack with no layer, for an unknown cause. So the zero of these shifts is unsure by about that much, and those from the blank were mostly more negative than the measured ones. This layer's mean shift is negative from the blank and positive from the stack with no layer, so the calculation doesn't show which way it moves a threshold.", "threshold_shift_of_all_cells_V": {"mean": -0.119, "standard_error": 0.067, "cells": 127, "mean_from_the_stack_with_no_layer": 0.142}, "r2SCAN": {"vacuum_step_hafnia_less_silica_eV": -0.922, "slab_gap_eV": 3.351, "highest_filled_state_shares": {"O": 0.93, "Si": 0.0, "Hf": 0.07, "Ta": 0.0}, "lowest_empty_state_shares": {"O": 0.35, "Si": 0.0, "Hf": 0.04, "Ta": 0.61}, "threshold_shift_V": -0.773, "largest_force_left_eV_per_angstrom": 0.1, "dopants": {"Ta": {"effective_coordination_number": 4.82, "oxygen_bond_angstrom": 1.931, "share_of_its_oxygens_on_Si": 0.11, "share_of_its_oxygens_on_Hf": 0.52}}, "Si_O_Si_bridges": 46, "oxygens_on_one_Si": 4, "O_O_bonds": 0}, "structure_from_the_learned_potentials": {"cell_angstrom": [10.5, 10.5, 30.0], "elements": "O O O O O Si Si O O O O O O O Si O O Si O O O Si Si Si Si O O Si O O O Si O Si O O O O O O O Si O O O Si O Si O O Si Si O O Si O Si O O Si Si O O O Si O Si O O Si O Si O O O O Hf Hf O Hf Hf O O O O O O O O Hf O O Hf Hf O Hf O Hf Hf O O O Hf O Hf Hf O Hf O Hf O O O O Hf O Hf Hf O Hf O Hf O Hf O O O O O O O O O O O O O O O Hf Hf Hf O O O Ta O O O O Ta O O O O O Ta Ta O Ta O Ta O O Ta O O O O O Ta O", "tags": "0001000011000001111000010111010011111001001001101011111011010011100111102112122122111112222121222111112112221121221212221112111222121122212121121111111111111111111111111111", "positions_angstrom": [[8.595, 2.858, 5.347], [7.49, 2.323, 7.657], [4.572, 2.184, 7.941], [4.161, 6.705, 12.161], [8.938, 7.068, 8.598], [7.246, 3.088, 6.248], [4.482, 1.883, 6.352], [7.182, 4.684, 6.53], [7.754, 4.192, 15.157], [5.162, 0.031, 9.433], [0.291, 10.341, 8.011], [3.583, 8.041, 5.895], [9.866, 8.601, 6.305], [5.073, 6.066, 6.459], [10.054, 2.414, 5.949], [9.999, 4.696, 11.655], [1.864, 5.516, 12.242], [4.425, 1.524, 9.405], [4.013, 4.037, 12.524], [5.875, 2.416, 5.668], [7.478, 7.368, 6.497], [3.532, 6.531, 6.499], [8.811, 2.454, 8.579], [4.177, 8.326, 12.053], [6.568, 6.095, 7.034], [8.78, 3.797, 9.449], [2.944, 0.829, 9.708], [4.499, 2.513, 12.236], [2.935, 6.519, 8.02], [3.4, 5.011, 10.143], [10.207, 0.818, 5.611], [3.209, 9.513, 6.483], [8.564, 6.612, 16.542], [9.913, 8.779, 11.908], [4.756, 0.281, 14.673], [8.253, 1.78, 14.018], [8.996, 1.152, 9.496], [2.65, 5.409, 5.685], [6.499, 6.269, 8.655], [4.818, 2.476, 10.629], [4.184, 0.282, 6.107], [2.167, 3.931, 6.226], [0.989, 5.758, 9.731], [8.343, 9.506, 8.124], [10.048, 2.59, 7.559], [7.637, 6.879, 9.642], [5.869, 2.235, 13.016], [9.527, 10.202, 9.021], [7.84, 5.768, 10.815], [0.786, 3.398, 5.523], [3.405, 5.318, 11.754], [3.422, 0.138, 13.802], [9.933, 9.469, 10.426], [3.548, 8.69, 10.595], [0.578, 5.846, 11.308], [2.064, 4.099, 7.861], [3.648, 9.846, 9.492], [3.285, 9.152, 13.127], [1.741, 9.798, 5.887], [8.588, 4.314, 10.959], [8.673, 8.107, 7.329], [3.147, 9.31, 8.085], [0.072, 7.317, 11.718], [5.678, 8.874, 12.282], [7.12, 9.234, 11.662], [3.262, 2.797, 5.822], [2.335, 5.307, 8.931], [7.179, 8.321, 10.275], [7.334, 0.375, 11.807], [7.382, 1.816, 12.643], [0.115, 9.615, 13.123], [0.245, 10.005, 6.421], [3.865, 2.728, 24.586], [7.435, 0.8, 18.998], [1.806, 7.903, 19.17], [1.423, 2.727, 24.647], [8.792, 1.015, 20.535], [2.572, 4.476, 24.221], [9.073, 7.976, 22.632], [0.891, 9.748, 19.164], [10.484, 6.226, 23.122], [9.113, 9.731, 24.583], [10.191, 1.005, 19.117], [0.603, 6.175, 17.292], [6.082, 2.094, 16.675], [4.954, 9.822, 21.039], [3.662, 6.296, 17.393], [9.113, 2.73, 24.585], [6.671, 2.728, 24.64], [2.572, 0.976, 24.22], [6.352, 0.979, 22.822], [2.095, 0.989, 18.504], [7.818, 4.478, 24.214], [3.859, 4.409, 20.472], [1.423, 9.724, 24.646], [10.486, 2.728, 23.117], [9.075, 0.984, 22.629], [0.844, 2.726, 19.284], [3.65, 1.034, 20.476], [10.24, 9.619, 20.898], [10.235, 4.336, 15.079], [2.433, 2.701, 20.554], [2.572, 7.975, 24.223], [7.255, 8.018, 18.941], [1.048, 6.022, 19.28], [5.234, 6.228, 23.112], [6.348, 4.479, 22.823], [7.819, 7.977, 24.215], [4.839, 6.198, 20.961], [4.992, 0.543, 16.602], [3.825, 0.979, 22.635], [10.276, 6.417, 20.856], [6.672, 6.229, 24.638], [3.865, 9.731, 24.592], [8.727, 7.945, 20.517], [3.824, 7.982, 22.636], [3.408, 7.832, 20.609], [7.822, 0.979, 24.212], [1.1, 0.977, 22.831], [10.488, 9.726, 23.116], [7.753, 6.204, 20.7], [8.77, 4.573, 20.588], [4.953, 2.699, 21.011], [5.234, 2.728, 23.114], [5.198, 4.672, 16.108], [6.321, 9.528, 17.194], [7.733, 2.892, 20.29], [1.098, 4.479, 22.835], [1.425, 6.226, 24.653], [3.868, 6.228, 24.589], [10.192, 2.687, 21.032], [6.673, 9.729, 24.64], [7.691, 9.698, 20.883], [2.46, 9.859, 20.532], [9.07, 4.484, 22.63], [3.821, 4.482, 22.633], [9.113, 6.227, 24.594], [0.938, 9.886, 16.916], [1.1, 7.972, 22.834], [6.218, 9.756, 19.47], [5.234, 9.729, 23.117], [6.643, 2.631, 18.475], [3.673, 9.262, 16.624], [6.35, 7.979, 22.824], [9.01, 9.294, 15.796], [0.791, 5.806, 15.573], [6.213, 7.164, 16.351], [2.332, 4.4, 18.64], [10.196, 4.439, 19.161], [3.428, 1.371, 12.707], [1.626, 1.26, 16.596], [7.926, 3.087, 11.762], [4.775, 3.797, 18.619], [2.417, 4.919, 15.611], [2.109, 0.235, 14.796], [4.859, 0.809, 18.8], [4.633, 7.852, 17.242], [9.16, 2.709, 15.472], [0.686, 7.658, 14.945], [7.024, 5.291, 16.409], [0.707, 2.758, 17.125], [8.114, 8.289, 17.215], [9.588, 8.495, 18.505], [8.389, 8.611, 12.461], [0.232, 9.55, 15.051], [8.509, 2.493, 17.121], [4.662, 8.268, 19.063], [7.27, 4.603, 18.088], [3.334, 2.257, 16.484], [2.444, 5.984, 20.708], [3.646, 4.241, 17.052], [10.434, 1.153, 15.348]]}, "structure_after_r2SCAN": {"cell_angstrom": [10.5, 10.5, 30.0], "elements": "O O O O O Si Si O O O O O O O Si O O Si O O O Si Si Si Si O O Si O O O Si O Si O O O O O O O Si O O O Si O Si O O Si Si O O Si O Si O O Si Si O O O Si O Si O O Si O Si O O O O Hf Hf O Hf Hf O O O O O O O O Hf O O Hf Hf O Hf O Hf Hf O O O Hf O Hf Hf O Hf O Hf O O O O Hf O Hf Hf O Hf O Hf O Hf O O O O O O O O O O O O O O O Hf Hf Hf O O O Ta O O O O Ta O O O O O Ta Ta O Ta O Ta O O Ta O O O O O Ta O", "tags": "0001000011000001111000010111010011111001001001101011111011010011100111102112122122111112222121222111112112221121221212221112111222121122212121121111111111111111111111111111", "positions_angstrom": [[8.595, 2.858, 5.347], [7.49, 2.323, 7.657], [4.572, 2.184, 7.941], [4.223, 6.571, 12.133], [8.938, 7.068, 8.598], [7.246, 3.088, 6.248], [4.482, 1.883, 6.352], [7.182, 4.684, 6.53], [8.06, 3.976, 14.89], [5.311, -0.007, 9.272], [0.291, 10.341, 8.011], [3.583, 8.041, 5.895], [9.866, 8.601, 6.305], [5.073, 6.066, 6.459], [10.054, 2.414, 5.949], [10.014, 4.642, 11.643], [1.881, 5.443, 12.254], [4.552, 1.469, 9.382], [4.041, 3.93, 12.467], [5.875, 2.416, 5.668], [7.478, 7.368, 6.497], [3.532, 6.531, 6.499], [8.811, 2.454, 8.579], [4.324, 8.174, 11.95], [6.568, 6.095, 7.034], [8.794, 3.814, 9.418], [3.122, 0.727, 9.791], [4.626, 2.446, 12.185], [2.935, 6.519, 8.02], [3.39, 4.951, 10.125], [10.207, 0.818, 5.611], [3.209, 9.513, 6.483], [8.833, 6.29, 16.355], [9.989, 8.738, 11.84], [4.972, 0.05, 14.368], [8.446, 1.578, 13.854], [9.001, 1.153, 9.499], [2.65, 5.409, 5.685], [6.499, 6.269, 8.655], [5.008, 2.415, 10.589], [4.184, 0.282, 6.107], [2.167, 3.931, 6.226], [0.994, 5.73, 9.728], [8.343, 9.506, 8.124], [10.048, 2.59, 7.559], [7.654, 6.848, 9.639], [5.973, 2.22, 13.021], [9.527, 10.202, 9.021], [7.854, 5.736, 10.814], [0.786, 3.398, 5.523], [3.424, 5.215, 11.734], [3.582, -0.005, 13.588], [9.966, 9.436, 10.377], [3.872, 8.517, 10.429], [0.594, 5.784, 11.3], [2.064, 4.099, 7.861], [3.826, 9.773, 9.44], [3.336, 9.049, 12.876], [1.741, 9.798, 5.887], [8.599, 4.279, 10.944], [8.673, 8.107, 7.329], [3.147, 9.31, 8.085], [0.083, 7.252, 11.66], [5.806, 8.678, 12.329], [7.189, 9.169, 11.668], [3.262, 2.797, 5.822], [2.335, 5.307, 8.931], [7.23, 8.289, 10.271], [7.302, 0.31, 11.743], [7.457, 1.739, 12.589], [0.308, 9.555, 12.96], [0.245, 10.005, 6.421], [4.029, 2.464, 24.246], [7.665, 0.512, 18.651], [2.006, 7.638, 18.83], [1.588, 2.464, 24.307], [8.998, 0.729, 20.195], [2.737, 4.213, 23.881], [9.237, 7.713, 22.292], [1.102, 9.481, 18.889], [10.648, 5.962, 22.782], [9.278, 9.468, 24.242], [10.419, 0.75, 18.788], [0.92, 5.862, 16.891], [6.354, 1.788, 16.364], [5.146, 9.602, 20.703], [3.95, 6.017, 17.092], [9.277, 2.467, 24.245], [6.836, 2.465, 24.299], [2.736, 0.713, 23.88], [6.517, 0.716, 22.481], [2.337, 0.764, 18.25], [7.983, 4.215, 23.874], [4.027, 4.146, 20.135], [1.587, 9.461, 24.305], [10.65, 2.465, 22.776], [9.24, 0.721, 22.289], [1.037, 2.493, 18.994], [3.835, 0.781, 20.143], [10.416, 9.374, 20.575], [10.538, 4.07, 14.757], [2.614, 2.455, 20.263], [2.736, 7.712, 23.882], [7.423, 7.741, 18.633], [1.228, 5.772, 18.924], [5.398, 5.965, 22.772], [6.513, 4.216, 22.482], [7.984, 7.714, 23.874], [5.001, 5.941, 20.602], [5.206, 0.294, 16.3], [3.989, 0.716, 22.295], [10.441, 6.153, 20.509], [6.837, 5.966, 24.298], [4.03, 9.468, 24.252], [8.892, 7.658, 20.2], [3.988, 7.719, 22.295], [3.584, 7.547, 20.271], [7.986, 0.716, 23.872], [1.265, 0.714, 22.491], [10.652, 9.463, 22.776], [7.915, 5.931, 20.391], [8.94, 4.308, 20.24], [5.134, 2.428, 20.664], [5.399, 2.465, 22.773], [5.463, 4.375, 15.804], [6.496, 9.239, 16.886], [7.922, 2.598, 19.983], [1.263, 4.216, 22.495], [1.589, 5.962, 24.313], [4.032, 5.965, 24.249], [10.365, 2.435, 20.692], [6.837, 9.466, 24.3], [7.875, 9.427, 20.564], [2.649, 9.586, 20.23], [9.234, 4.221, 22.29], [3.985, 4.219, 22.292], [9.278, 5.964, 24.254], [1.175, 9.637, 16.69], [1.265, 7.709, 22.493], [6.419, 9.497, 19.156], [5.398, 9.466, 22.776], [6.833, 2.345, 18.196], [3.912, 8.947, 16.247], [6.514, 7.716, 22.483], [9.229, 8.994, 15.535], [1.118, 5.538, 15.165], [6.508, 6.889, 16.053], [2.55, 4.15, 18.328], [10.388, 4.189, 18.825], [3.559, 1.282, 12.577], [1.84, 1.039, 16.363], [7.96, 3.018, 11.696], [4.981, 3.522, 18.306], [2.736, 4.645, 15.229], [2.314, 0.053, 14.616], [5.082, 0.578, 18.47], [4.902, 7.601, 16.927], [9.444, 2.486, 15.272], [0.952, 7.446, 14.65], [7.277, 5.007, 16.16], [0.911, 2.558, 16.827], [8.324, 7.979, 16.926], [9.792, 8.184, 18.227], [8.489, 8.607, 12.45], [0.465, 9.291, 14.864], [8.747, 2.318, 16.904], [4.833, 8.051, 18.74], [7.449, 4.338, 17.858], [3.558, 1.996, 16.205], [2.596, 5.713, 20.373], [3.894, 4.004, 16.741], [10.628, 0.884, 15.16]]}, "run_times": ["melt and quench of 2 cells with the learned potential PET-MAD, 64 runs (172 atoms): 2,169 to 5,211 s each on 4 vCPUs (AMD EPYC, Intel Xeon).", "r²SCAN relaxation, 128 runs (172 atoms): 123 to 933 s each on 16 vCPUs (AMD EPYC, Intel Xeon).", "HSE06 single point, 4 runs (172 atoms): 501 to 856 s each on 16 vCPUs (AMD EPYC, Intel Xeon)."]}